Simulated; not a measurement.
{"formula": "Rb2CoNp3O12", "space_group": "R-3m", "property": "band gap", "method": {"name": "HSE06, without phonons or spin–orbit coupling", "program": "dft", "known_error": "We have no test on such magnets, and in our tests on four magnetic dioxides of actinides HSE06 missed the measured gap by 0.3 eV on average."}, "notes": ["If this gap lies between the filled and the empty d levels of Co, HSE06 may overstate it, since in pyrite it sets such levels over 1 eV farther apart than GW does (Zhang and Jiang, 2021, Front. Chem. 9, 747972).", "HSE06 with spin–orbit coupling isn't set up here for magnets.", "Spin–orbit coupling, which is left out, splits a partly filled f shell, and may change this gap markedly.", "The remaining notes are on the crystal's structure and ground state.", "A partly filled 5f shell has several states in r²SCAN, and a calculation can end in one that is up to 0.1 eV per atom above the lowest, with another gap and another ranking of the magnetic orders.", "The ground state's moments on neptunium are the spins alone, without the orbital moments that spin–orbit coupling brings. The real moments on neptunium, and their order, may be quite different, or they may vanish.", "r²SCAN puts the filled 5f levels of neptunium too high and the empty ones too low, so the real gap may be much wider than r²SCAN's, as it was by 1.5 to 2 eV in our tests of three dioxides.", "The ground state's two gaps alone don't show whether spin–orbit coupling has inverted the bands.", "r²SCAN can choose the wrong magnetic order, or give one to a crystal that really has none."], "caution": "The crystal's structure or ground state is in some doubt; see the notes after the results.", "values": {"band_gap_eV": 2.74, "gap_type": "direct", "valence_top_at": "Γ", "conduction_bottom_at": "Γ", "least_direct_gap_eV": 2.74, "band_gap_with_spin_orbit_eV": null}, "structure": {"cell": {"a": 7.762, "c": 16.996}, "sites": [["Rb", "6c", 0, 0, 0.3695], ["Co", "3a", 0, 0, 0], ["Np", "9d", 0.5, 0, 0.5], ["O", "18h", 0.1161, 0.8839, 0.9388], ["O", "18h", 0.1289, 0.8711, 0.2]], "relaxed_in": "r²SCAN", "starting_structure": "a calculated one from the Alexandria database"}, "ground_state": {"method": "r²SCAN", "program": "dft", "energy_above_hull_meV_per_atom": 62, "band_gap_eV": 0.65, "band_gap_with_spin_orbit_eV": 0.43, "magnetic_order": "ferromagnetic"}, "notes_on_the_results": {"notes": ["Both edges belong to the minority spin.", "The remaining notes are on the crystal's structure and ground state.", "In its magnetic order, a distortion strains the crystal by up to 0.6% and shifts atoms by up to 0.07 Å, which is averaged out in the structure that is given."]}, "run_times": {"this_property": ["HSE06 single point with band energies, 2 runs (18 atoms, 3×3×3 k-mesh, bands at 5 k-points, spin-polarised): 10 to 13 min each on 16 vCPUs (Intel Xeon).", "PBEsol+U single point, 2 runs (18 atoms, 2×2×2 k-mesh, spin-polarised): 26 to 27 s each on 4 vCPUs (Intel Xeon).", "PBEsol+U search for the lowest filling of the orbitals (18 atoms, 2×2×2 k-mesh, spin-polarised, light settings): 5.5 min on 4 vCPUs (Intel Xeon).", "Together these used 6.5 vCPU-hours."]}}